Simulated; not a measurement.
{"formula": "Hf6Fe2N", "space_group": "P2_1/c", "property": "relaxed structure and formation energy", "method": {"name": "r²SCAN", "program": "dft", "known_error": "On magnetic metals in our tests, it missed measured formation enthalpies by 0.08 eV per atom and volumes by 2% on average. Its competing phases and elements may have used any of our builds. Put on one zero, their energies agreed within 0.13 meV per atom in nine of ten, but about one magnetic run in fifty ended in another state."}, "notes": ["A learned potential took the relaxation's first steps, and DFT finished it. No distortion of lower symmetry was looked for, except any that an order of spins or orbitals brings, so the crystal may be unstable against one.", "The values with spin–orbit coupling rest on a further run, with no atom moved and the spins started along c. All the others leave it out.", "The hull is built from a list of measured and predicted phases of these elements, in the same method. Most of those were relaxed by a learned potential and then loosely by DFT, which in a few left the potential's cell as it was.", "In our tests the cohesive energies of 22 transition metals missed by 0.4 eV per atom on average, and a compound carries its elements' errors in proportion.", "The states at the Fermi level are averaged over about 0.1 eV.", "A label such as Hf1 counts that element's sites, in the structure's order.", "Our list of phases has no other structure of this formula, so none was compared.", "r²SCAN can give a metal moments that are too large, or that the real one lacks, and can choose the wrong order."], "structure": {"cell": {"a": 5.786, "b": 6.204, "c": 10.374, "beta": 122.34}, "sites": [["Hf", "4e", 0.1188, 0.0358, 0.2446], ["Hf", "4e", 0.2357, 0.6824, 0.0583], ["Hf", "4e", 0.3747, 0.1788, 0.0582], ["Fe", "4e", 0.3057, 0.099, 0.7601], ["N", "2a", 0, 0, 0]], "relaxed_in": "r²SCAN", "before_relaxation": {"source": "a calculated one from the Alexandria database", "space_group": "P2_1/c", "cell": {"a": 5.766, "b": 6.237, "c": 10.354, "beta": 122.11}, "sites": [["Hf", "4e", 0.1167, 0.0373, 0.2443], ["Hf", "4e", 0.2361, 0.6811, 0.0602], ["Hf", "4e", 0.3778, 0.1775, 0.0596], ["Fe", "4e", 0.3101, 0.1034, 0.7609], ["N", "2a", 0, 0, 0]]}}, "values": {"formation_energy_eV_per_atom": -0.44, "energy_above_hull_meV_per_atom": 118, "cohesive_energy_eV_per_atom": 6.25, "band_gap_eV": 0.0, "states_at_fermi_level_per_eV_per_atom": 0.65, "unenhanced_sommerfeld_coefficient_mJ_per_K2_per_mol_of_atoms": 1.52, "density_g_per_cm3": 12.63, "volume_Å3_per_atom": 17.48, "magnetic_order": "antiferromagnetic", "kind_of_order_is_decided_in_this_method": true, "net_moment_μB_per_formula_unit": 0.0, "formation_energy_with_spin_orbit_eV_per_atom": -0.447, "band_gap_with_spin_orbit_eV": 0.0, "states_at_fermi_level_with_spin_orbit_per_eV_per_atom": 0.65, "dimensions_of_bonding": 3, "is_polar": false, "nearest_neighbours_Å": {"Hf–N": 2.21, "Hf–Fe": 2.48}, "neighbours": {"Hf1": "1 N at 2.26 Å, 2 Fe at 2.48 and 2.57 Å and 12 Hf at 3.13 to 3.76 Å [1 more Fe at 3.46 Å]", "Hf2": "1 N at 2.29 Å, 3 Fe (1 at 2.59, 1 at 2.66 and 1 at 3.15 Å) and 11 Hf at 3.18 to 3.70 Å", "Hf3": "1 N at 2.21 Å, 3 Fe (1 at 2.49, 1 at 2.71 and 1 at 2.94 Å) and 10 Hf at 3.13 to 3.36 Å", "Fe": "8 Hf at 2.48 to 3.15 Å", "N": "6 Hf (2 at 2.21, 2 at 2.26 and 2 at 2.29 Å) [NHf₆ octahedron]"}, "shortest_distances_of_other_pairs_Å": {"Fe–Fe": 3.9}, "lowest_mixture_of_other_formulas": [{"formula": "Hf6N", "space_group": "P-31c", "share_of_atoms": 0.518, "formation_energy_eV_per_atom": -0.611, "structure_is_from": "OQMD"}, {"formula": "HfFe2", "space_group": "Fd-3m", "share_of_atoms": 0.333, "formation_energy_eV_per_atom": -0.256, "structure_is_from": "the Materials Project"}, {"formula": "Hf3N", "space_group": "P6_322", "share_of_atoms": 0.148, "formation_energy_eV_per_atom": -1.051, "structure_is_from": "Alexandria"}], "energy_above_that_mixture_meV_per_atom": 118}, "notes_on_the_results": {"notes": ["The formation energy is relative to hcp Hf, ferromagnetic bcc Fe and N₂ molecules."]}, "run_times": {"relaxation_and_ground_state": ["The learned potential PET-OMat, first guess at the structure, which DFT may not use (18 atoms): 10 s on 4 vCPUs (AMD EPYC).", "r²SCAN single point, 2 runs (18 atoms): 36 s (96 k-points, light settings) and 77 s (36 k-points, spin-polarised) on 4 vCPUs (Intel Xeon).", "r²SCAN single point, 26 runs (spin-polarised): from 31 s (18 atoms, 96 k-points, light settings) to 4.3 min (36 atoms, 144 k-points) on 16 vCPUs (Intel Xeon), summing to 38 min.", "r²SCAN relaxation, 4 runs (spin-polarised): from 1.8 min (36 atoms, 54 k-points, 8 steps) to 5.5 min (18 atoms, 96 k-points, 8 steps) on 16 vCPUs (Intel Xeon), summing to 12 min.", "r²SCAN single point with band energies (36 atoms, 144 k-points, bands at 128 k-points, spin-polarised): 5.3 min on 16 vCPUs (Intel Xeon).", "r²SCAN single point with density of states (36 atoms, 45 k-points, 360-point k-mesh for the density of states, spin-polarised): 3.1 min on 16 vCPUs (Intel Xeon).", "r²SCAN+SOC single point with density of states (36 atoms, 45 k-points, 360-point k-mesh for the density of states): 16 min on 16 vCPUs (Intel Xeon).", "Together these used 20 vCPU-hours."]}}